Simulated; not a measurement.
{"formula": "TaV2Pd8", "space_group": "C2/m", "property": "altermagnetism and spin splitting", "method": {"name": "r²SCAN", "program": "dft", "known_error": "Its classing of a given order agreed with a second analysis for all 137 antiferromagnets in our tests, so it is as sure as the calculated order and structure."}, "notes": ["In the calculated order, spins are opposed in half of the V–V pairs at 2.90 Å and in all at 3.91 Å. The real crystal's pattern can be another.", "The values leave out spin–orbit coupling.", "The remaining notes are on the crystal's structure and ground state.", "r²SCAN can give a metal moments that are too large, or that the real one lacks, and can choose the wrong order."], "caution": "The crystal's structure or ground state is in some doubt; see the notes after the results.", "values": {"is_altermagnet": false, "largest_spin_moment_within_a_sphere_μB": 1.77}, "structure": {"cell": {"a": 14.035, "b": 3.913, "c": 6.221, "beta": 106.73}, "sites": [["Ta", "2a", 0, 0, 0], ["V", "4i", 0.278, 0, 0.3575], ["Pd", "4i", 0.0986, 0, 0.4526], ["Pd", "4i", 0.1813, 0, 0.9165], ["Pd", "4i", 0.3604, 0, 0.8108], ["Pd", "4i", 0.4558, 0, 0.2687]], "relaxed_in": "r²SCAN", "starting_structure": "a calculated one from the Alexandria database"}, "ground_state": {"method": "r²SCAN", "program": "dft", "energy_above_hull_meV_per_atom": 37, "magnetic_order": "antiferromagnetic"}, "notes_on_the_results": {"notes": ["It isn't an altermagnet, since a translation takes one spin's atoms to the other's, which makes the two spins' bands the same at every k-point. None of the orders that were searched is one.", "The remaining notes are on the crystal's structure and ground state.", "A non-collinear magnetic order, of which none was calculated, is likely to be lower.", "In its magnetic order, a distortion shifts atoms by up to 0.02 Å, which is averaged out in the structure that is given."]}}